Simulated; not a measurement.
{"material": "Y₀.₅Bi₀.₅ScO₃/CaHf₀.₂₅Ti₀.₇₅O₃ on NaTaO₃(001)", "family": "junctions of perovskite oxides", "design": {"substrate": "NaTaO3", "face": "001", "first": "Y0.5Bi0.5ScO3", "second": "CaHf0.25Ti0.75O3"}, "junction": "Y₀.₅Bi₀.₅ScO₃/CaHf₀.₂₅Ti₀.₇₅O₃ on NaTaO₃(001)", "structure": "perovskite", "substrate": "NaTaO₃", "face": "(001)", "method": {"program": "dft", "version": "0.2.0 for most permittivities and relaxations of superlattices", "settings": "PAW at 520 eV. Each layer is relaxed in r²SCAN as a strained bulk crystal. Its band edges are those of a dielectric-dependent hybrid, which is PBE0 with its share of exact exchange set once to the inverse of the layer's electronic permittivity in r²SCAN. r²SCAN adds the shifts from a finer k-mesh and from spin–orbit coupling. The potentials at the atoms of an r²SCAN superlattice line up the two layers, whose middles are held while the interfaces relax, and the barriers are the mean of its two interfaces'."}, "check_against_measurements": {"summary": "The barrier for holes was compared with five measured junctions (Schafranek et al., 2011; Treske et al., 2015; Baniecki et al., 2017; Kim et al., 2019; Hoffmann et al., 2026), which are too few for a verdict. Two of the five are photoemission values that their authors think 0.3 and 0.4 eV too small, and two more junctions were left out since laboratories disagree. Its mean error was 0.58 eV in a value, more than the measured values' mean size of 0.34 eV, and 0.43 eV in a change between two junctions, which beats predicting no change (0.73 eV) only through one of the five. Two barriers calculated as 1.1 eV were measured as 0.16 and 0.30 eV, and one calculated as −0.54 eV as 0.15 eV. HSE06, which hadn't been chosen beforehand, did better on the same five, with 0.37 eV in a value and 0.16 eV in a change. The barrier for electrons did worse than predicting no change, with a mean error of 1.2 eV on six junctions, whose values were derived from valence offsets and gaps, or from tunnelling fits that their authors call underestimates (Kim et al., 2017 and 2019; Cho et al., 2021). Alloys and the gaps are unchecked.", "properties": {"barrier for holes": {"bar": "missed, with too few cases, an error in a change of 0.43 eV, against a bar of 0.35 and 0.73 for predicting no change, and an error in a value of 0.58 eV, against a bar of 0.17", "least_change_taken_as_resolved": "0.75 eV"}}, "failed": {"barrier for electrons": "an error in a change of 0.83 eV, against a bar of 0.13 and 0.27 for predicting no change"}}, "warnings": "An alloy is one small ordered cell, the interfaces are undoped, and the atoms don't vibrate. Whether a layer could be grown, or would relax its strain, separate or take another structure, is untested. Each bulk layer keeps a centre of inversion, so a ferroelectric is calculated unpolarised. The superlattice's free planes can polarise. In five junctions with a titanate, barring their moves in the plane changed the r²SCAN line-up by up to 0.05 eV. Relaxed in the DFT code's r²SCAN, eleven alloys' lattice constants lay from 0.1% below to 0.8% above the interpolated ones, so an alloy's strains can be out by that much. Two B cations in equal amounts are in rock-salt order, whose gap may be far from a random alloy's. The layers share an AO plane at one interface and a BO₂ plane at the other, and the barriers are the mean of the two. Those planes leave no charge even where the cations' valences differ, so any electron gas is left out.", "definitions": "The barrier for electrons is the second layer's conduction edge less the first's, and that for holes is the first's valence edge less the second's. Of the four methods, the last is the result, and the only one that the check against measurements speaks of. The substrate only sets the lattice in the plane. Strain is positive under tension, against a lattice that in an alloy is interpolated linearly between calculated ones.", "barriers_from_the_first_layer_into_the_second_eV": {"r²SCAN": {"electrons": -1.946, "holes": 1.031}, "HSE06": {"electrons": -1.798, "holes": 1.249}, "dielectric-dependent hybrid": {"electrons": -1.816, "holes": 1.173}, "that hybrid with spin–orbit coupling": {"electrons": -1.236, "holes": 1.164}}, "calculated_alignment": "staggered (type II)", "layers": [{"material": "Y₀.₅Bi₀.₅ScO₃", "is_an_ordered_model_of_an_alloy": true, "strains_along_the_cell_vectors_in_the_plane_percent": [-2.59, -2.59], "principal_strains_in_the_plane_percent": [-2.59, -2.59], "strain_along_the_growth_percent": 2.54, "mean_bonds_A": {"Sc–O": 2.091}, "mean_B_O_B_angles_degrees": {"in the plane": 141.1, "across the plane": 143.0}, "electronic_permittivity_r2scan": 5.15, "share_of_exact_exchange": 0.194, "orbitals_of_the_edges_r2scan": {"valence": {"O 2p": 0.807, "Bi 6s": 0.184}, "conduction": {"O 2s": 0.051, "O 2p": 0.091, "Sc 4s": 0.006, "Sc 3d": 0.4, "Y 4d": 0.101, "Bi 6p": 0.347}}, "gap_eV": {"r²SCAN": 3.664, "HSE06": 4.432, "dielectric-dependent hybrid": 4.725, "that hybrid with spin–orbit coupling": 4.143}, "structure_before_relaxing_A": {"symbols": ["O", "O", "O", "O", "O", "O", "O", "O", "O", "O", "O", "O", "Sc", "Sc", "Sc", "Sc", "Y", "Bi", "Y", "Bi"], "cell": [[5.49, 0.0, 0.0], [0.0, 5.49, 0.0], [0.0, 0.0, 8.096503]], "positions": [[1.23525, 1.50975, -0.202425], [3.98025, 1.23525, 0.202425], [1.50975, 4.25475, -0.202425], [4.25475, 3.98025, 0.202425], [0.274483, 0.0, 2.024126], [2.470517, 2.745, 2.024126], [1.23525, 1.50975, 4.250677], [3.98025, 1.23525, 3.845826], [1.50975, 4.25475, 4.250677], [4.25475, 3.98025, 3.845826], [-0.274483, 0.0, 6.072378], [3.019483, 2.745, 6.072378], [0.0, 0.0, 0.0], [2.745, 2.745, 0.0], [0.0, 0.0, 4.048252], [2.745, 2.745, 4.048252], [2.745, 0.0, 2.024126], [0.0, 2.745, 2.024126], [2.745, 0.0, 6.072378], [0.0, 2.745, 6.072378]]}, "structure_after_relaxing_A": {"symbols": ["O", "O", "O", "O", "O", "O", "O", "O", "O", "O", "O", "O", "Sc", "Sc", "Sc", "Sc", "Y", "Bi", "Y", "Bi"], "cell": [[5.49, 0.0, 0.0], [0.0, 5.49, 0.0], [0.0, 0.0, 8.172828]], "positions": [[1.097277, 1.644002, 7.616826], [3.770757, 1.039772, 0.50044], [1.719243, 4.450228, 7.672388], [4.392723, 3.845998, 0.556002], [0.68265, 0.150742, 2.043207], [2.131683, 3.013016, 2.043207], [1.097277, 1.644002, 4.642416], [3.770757, 1.039772, 3.585974], [1.719243, 4.450228, 4.586854], [4.392723, 3.845998, 3.530412], [4.80735, -0.150742, 6.129621], [3.358317, 2.476984, 6.129621], [-0.0, 0.0, -0.0], [2.745, 2.745, -0.0], [-0.0, 0.0, 4.086414], [2.745, 2.745, 4.086414], [2.845834, -0.283235, 2.043207], [-0.082989, 2.514754, 2.043207], [2.644166, 0.283235, 6.129621], [0.082989, 2.975246, 6.129621]]}}, {"material": "CaHf₀.₂₅Ti₀.₇₅O₃", "is_an_ordered_model_of_an_alloy": true, "strains_along_the_cell_vectors_in_the_plane_percent": [0.53, 0.53], "principal_strains_in_the_plane_percent": [0.53, 0.53], "strain_along_the_growth_percent": -0.27, "mean_bonds_A": {"Hf–O": 2.06, "Ti–O": 1.971}, "mean_B_O_B_angles_degrees": {"in the plane": 152.8, "across the plane": 152.1}, "electronic_permittivity_r2scan": 5.19, "share_of_exact_exchange": 0.193, "orbitals_of_the_edges_r2scan": {"valence": {"O 2p": 0.989}, "conduction": {"O 2p": 0.016, "Hf 5d": 0.007, "Ti 3d": 0.976}}, "gap_eV": {"r²SCAN": 2.749, "HSE06": 3.883, "dielectric-dependent hybrid": 4.082, "that hybrid with spin–orbit coupling": 4.071}, "structure_before_relaxing_A": {"symbols": ["O", "O", "O", "O", "O", "O", "O", "O", "O", "O", "O", "O", "Hf", "Ti", "Ti", "Ti", "Ca", "Ca", "Ca", "Ca"], "cell": [[5.49, 0.0, 0.0], [0.0, 5.49, 0.0], [0.0, 0.0, 7.698497]], "positions": [[1.23525, 1.50975, -0.192463], [3.98025, 1.23525, 0.192463], [1.50975, 4.25475, -0.192463], [4.25475, 3.98025, 0.192463], [0.274499, 0.0, 1.924624], [2.470501, 2.745, 1.924624], [1.23525, 1.50975, 4.041711], [3.98025, 1.23525, 3.656785], [1.50975, 4.25475, 4.041711], [4.25475, 3.98025, 3.656785], [-0.274499, 0.0, 5.773873], [3.019499, 2.745, 5.773873], [0.0, 0.0, 0.0], [2.745, 2.745, 0.0], [0.0, 0.0, 3.849248], [2.745, 2.745, 3.849248], [2.745, 0.0, 1.924624], [0.0, 2.745, 1.924624], [2.745, 0.0, 5.773873], [0.0, 2.745, 5.773873]]}, "structure_after_relaxing_A": {"symbols": ["O", "O", "O", "O", "O", "O", "O", "O", "O", "O", "O", "O", "Hf", "Ti", "Ti", "Ti", "Ca", "Ca", "Ca", "Ca"], "cell": [[5.49, 0.0, 0.0], [0.0, 5.49, 0.0], [-0.014633, 0.032616, 7.702134]], "positions": [[1.134377, 1.708111, 7.345215], [3.802753, 1.140779, 0.342186], [1.672613, 4.381837, 7.359948], [4.34099, 3.814505, 0.356919], [0.468723, 0.142982, 1.99166], [2.291093, 2.870322, 1.941544], [1.174771, 1.583454, 4.182266], [3.92076, 1.198879, 3.530145], [1.554607, 4.323737, 4.171989], [4.300595, 3.939162, 3.519868], [5.006644, -0.110366, 5.710474], [3.184274, 2.652294, 5.760589], [0.0, -0.0, -0.0], [2.745, 2.745, 0.0], [-0.007317, 0.016308, 3.851067], [2.737683, 2.761308, 3.851067], [2.782726, -0.229928, 1.977011], [-0.045305, 2.54516, 1.992151], [2.69264, 0.262544, 5.725122], [0.030672, 2.977455, 5.709983]]}}], "superlattice": {"thicknesses_A": {"CaHf₀.₂₅Ti₀.₇₅O₃": 21.2, "Y₀.₅Bi₀.₅ScO₃": 26.6}, "atoms_held": [1, 3, 6, 8, 11, 14, 17, 20, 23, 26, 29, 31, 34, 36, 39, 42, 45, 48, 51, 53, 56, 59, 63, 66, 70, 73, 76, 79, 82, 85, 89, 92, 95, 98, 102, 105, 108, 111, 115, 118], "structure_before_relaxing_A": {"symbols": ["O", "O", "O", "O", "O", "O", "O", "O", "O", "O", "O", "O", "O", "O", "O", "O", "O", "O", "O", "O", "O", "O", "O", "O", "O", "O", "O", "O", "O", "O", "O", "O", "O", "Hf", "Hf", "Hf", "Ti", "Ti", "Ti", "Ti", "Ti", "Ti", "Ti", "Ti", "Ca", "Ca", "Ca", "Ca", "Ca", "Ca", "Ca", "Ca", "Ca", "Ca", "Ca", "O", "O", "O", "O", "O", "O", "O", "O", "O", "O", "O", "O", "O", "O", "O", "O", "O", "O", "O", "O", "O", "O", "O", "O", "O", "O", "O", "O", "O", "O", "O", "O", "O", "O", "O", "O", "O", "O", "O", "Sc", "Sc", "Sc", "Sc", "Sc", "Sc", "Sc", "Sc", "Sc", "Sc", "Sc", "Sc", "Sc", "Y", "Y", "Y", "Bi", "Bi", "Bi", "Y", "Y", "Y", "Y", "Bi", "Bi", "Bi"], "cell": [[5.49, 0.0, 0.0], [0.0, 5.49, 0.0], [-0.040241, 0.089694, 47.74256]], "positions": [[1.108769, 1.765189, 47.385641], [1.134377, 1.708111, 7.345215], [1.119744, 1.740727, 15.047349], [3.78812, 1.173395, 8.04432], [3.773487, 1.206011, 15.746454], [1.647005, 4.438915, 47.400374], [1.672613, 4.381837, 7.359948], [1.65798, 4.414453, 15.062082], [4.326357, 3.847121, 8.059053], [4.311724, 3.879737, 15.761187], [0.468723, 0.142982, 1.99166], [0.45409, 0.175598, 9.693794], [0.439457, 0.208214, 17.395928], [2.291093, 2.870322, 1.941544], [2.27646, 2.902938, 9.643678], [2.261827, 2.935554, 17.345812], [1.174771, 1.583454, 4.182266], [1.160138, 1.61607, 11.8844], [1.145505, 1.648686, 19.586534], [3.92076, 1.198879, 3.530145], [3.906127, 1.231495, 11.232279], [3.891494, 1.264111, 18.934413], [1.554607, 4.323737, 4.171989], [1.539974, 4.356353, 11.874123], [1.525341, 4.388969, 19.576257], [4.300595, 3.939162, 3.519868], [4.285962, 3.971778, 11.222002], [4.271329, 4.004394, 18.924136], [5.006644, 5.379634, 5.710474], [4.992011, 5.41225, 13.412608], [3.184274, 2.652294, 5.760589], [3.169641, 2.68491, 13.462723], [3.155008, 2.717526, 21.164857], [0.0, 0.0, 0.0], [5.475367, 0.032616, 7.702134], [5.460734, 0.065232, 15.404268], [2.730367, 2.777616, 7.702134], [2.715734, 2.810232, 15.404268], [5.482683, 0.016308, 3.851067], [5.46805, 0.048924, 11.553201], [5.453417, 0.08154, 19.255335], [2.737683, 2.761308, 3.851067], [2.72305, 2.793924, 11.553201], [2.708417, 2.82654, 19.255335], [2.782726, 5.260072, 1.977011], [2.768093, 5.292688, 9.679145], [2.75346, 5.325304, 17.381279], [5.444695, 2.54516, 1.992151], [5.430062, 2.577776, 9.694285], [5.415429, 2.610392, 17.396419], [2.69264, 0.262544, 5.725122], [2.678007, 0.29516, 13.427256], [0.030672, 2.977455, 5.709983], [0.016039, 3.010071, 13.412117], [0.001406, 3.042687, 21.114251], [1.057036, 1.733696, 22.668074], [1.057036, 1.733696, 30.840902], [1.057036, 1.733696, 39.01373], [3.730516, 1.129466, 23.724515], [3.730516, 1.129466, 31.897343], [3.730516, 1.129466, 40.070171], [3.770757, 1.039772, 0.50044], [1.679002, 4.539922, 22.723636], [1.679002, 4.539922, 30.896464], [1.679002, 4.539922, 39.069292], [4.352482, 3.935692, 23.780077], [4.352482, 3.935692, 31.952906], [4.352482, 3.935692, 40.125733], [4.392723, 3.845998, 0.556002], [0.642409, 0.240436, 25.267282], [0.642409, 0.240436, 33.440111], [0.642409, 0.240436, 41.612938], [2.091442, 3.10271, 25.267282], [2.091442, 3.10271, 33.440111], [2.091442, 3.10271, 41.612938], [1.057036, 1.733696, 27.866492], [1.057036, 1.733696, 36.03932], [1.057036, 1.733696, 44.212148], [3.730516, 1.129466, 26.810049], [3.730516, 1.129466, 34.982878], [3.730516, 1.129466, 43.155706], [1.679002, 4.539922, 27.810929], [1.679002, 4.539922, 35.983757], [1.679002, 4.539922, 44.156586], [4.352482, 3.935692, 26.754488], [4.352482, 3.935692, 34.927316], [4.352482, 3.935692, 43.100143], [4.767109, 5.428952, 21.180868], [4.767109, 5.428952, 29.353696], [4.767109, 5.428952, 37.526524], [4.767109, 5.428952, 45.699352], [3.318076, 2.566678, 29.353696], [3.318076, 2.566678, 37.526524], [3.318076, 2.566678, 45.699352], [5.449759, 0.089694, 23.224075], [5.449759, 0.089694, 31.396904], [5.449759, 0.089694, 39.569732], [2.704759, 2.834694, 23.224075], [2.704759, 2.834694, 31.396904], [2.704759, 2.834694, 39.569732], [2.745, 2.745, 0.0], [5.449759, 0.089694, 27.31049], [5.449759, 0.089694, 35.483318], [5.449759, 0.089694, 43.656146], [2.704759, 2.834694, 27.31049], [2.704759, 2.834694, 35.483318], [2.704759, 2.834694, 43.656146], [2.805593, 5.296459, 25.267282], [2.805593, 5.296459, 33.440111], [2.805593, 5.296459, 41.612938], [5.36677, 2.604448, 25.267282], [5.36677, 2.604448, 33.440111], [5.36677, 2.604448, 41.612938], [2.603925, 0.372929, 21.180868], [2.603925, 0.372929, 29.353696], [2.603925, 0.372929, 37.526524], [2.603925, 0.372929, 45.699352], [0.042748, 3.06494, 29.353696], [0.042748, 3.06494, 37.526524], [0.042748, 3.06494, 45.699352]]}, "structure_after_relaxing_A": {"symbols": ["O", "O", "O", "O", "O", "O", "O", "O", "O", "O", "O", "O", "O", "O", "O", "O", "O", "O", "O", "O", "O", "O", "O", "O", "O", "O", "O", "O", "O", "O", "O", "O", "O", "Hf", "Hf", "Hf", "Ti", "Ti", "Ti", "Ti", "Ti", "Ti", "Ti", "Ti", "Ca", "Ca", "Ca", "Ca", "Ca", "Ca", "Ca", "Ca", "Ca", "Ca", "Ca", "O", "O", "O", "O", "O", "O", "O", "O", "O", "O", "O", "O", "O", "O", "O", "O", "O", "O", "O", "O", "O", "O", "O", "O", "O", "O", "O", "O", "O", "O", "O", "O", "O", "O", "O", "O", "O", "O", "O", "Sc", "Sc", "Sc", "Sc", "Sc", "Sc", "Sc", "Sc", "Sc", "Sc", "Sc", "Sc", "Sc", "Y", "Y", "Y", "Bi", "Bi", "Bi", "Y", "Y", "Y", "Y", "Bi", "Bi", "Bi"], "cell": [[5.49, 0.0, 0.0], [0.0, 5.49, 0.0], [-0.040241, 0.089694, 47.74256]], "positions": [[1.068643, 1.661656, 47.156345], [1.134377, 1.708111, 7.345215], [1.113708, 1.745794, 15.067428], [3.78812, 1.173395, 8.04432], [3.773762, 1.207706, 15.748204], [1.650709, 4.482959, 47.187304], [1.672613, 4.381837, 7.359948], [1.661187, 4.419141, 15.074166], [4.326357, 3.847121, 8.059053], [4.310705, 3.876899, 15.756671], [0.46519, 0.179141, 1.959792], [0.45409, 0.175598, 9.693794], [0.429581, 0.189268, 17.41959], [2.264113, 2.917496, 2.005056], [2.27646, 2.902938, 9.643678], [2.263136, 2.935657, 17.361712], [1.174581, 1.618347, 4.191249], [1.160138, 1.61607, 11.8844], [1.135648, 1.610395, 19.656935], [3.902921, 1.225892, 3.541967], [3.906127, 1.231495, 11.232279], [3.874537, 1.203999, 18.929356], [1.545855, 4.373674, 4.189672], [1.539974, 4.356353, 11.874123], [1.619926, 4.415234, 19.66615], [4.321547, 3.967779, 3.532619], [4.285962, 3.971778, 11.222002], [4.309282, 3.95043, 18.909049], [5.004561, 5.404714, 5.711234], [4.992011, 5.41225, 13.412608], [3.18134, 2.668107, 5.779234], [3.169641, 2.68491, 13.462723], [3.250424, 2.631845, 21.115168], [-0.064276, -0.053822, -0.03804], [5.475367, 0.032616, 7.702134], [5.460942, 0.059724, 15.420166], [2.730367, 2.777616, 7.702134], [2.716708, 2.808254, 15.413636], [5.491149, -0.054261, 3.850104], [5.46805, 0.048924, 11.553201], [5.398515, 0.169002, 19.318211], [2.713045, 2.698592, 3.850059], [2.72305, 2.793924, 11.553201], [2.773962, 2.920907, 19.283287], [2.753569, 5.260836, 2.056548], [2.768093, 5.292688, 9.679145], [2.73261, 5.337844, 17.363932], [5.462498, 2.511917, 2.086872], [5.430062, 2.577776, 9.694285], [5.43956, 2.608495, 17.36387], [2.695438, 0.262118, 5.754823], [2.678007, 0.29516, 13.427256], [0.014528, 2.968766, 5.741141], [0.016039, 3.010071, 13.412117], [0.055535, 3.117403, 21.168176], [1.082767, 1.720133, 22.622409], [1.057036, 1.733696, 30.840902], [1.056967, 1.726573, 39.006587], [3.703502, 1.100686, 23.589775], [3.730516, 1.129466, 31.897343], [3.731585, 1.119713, 40.058566], [3.708244, 0.923637, 0.312951], [1.656216, 4.525308, 22.669445], [1.679002, 4.539922, 30.896464], [1.677798, 4.530768, 39.058078], [4.356427, 3.940477, 23.72063], [4.352482, 3.935692, 31.952906], [4.353047, 3.927616, 40.113254], [4.555716, 3.65637, 0.337955], [0.652889, 0.232517, 25.240606], [0.642409, 0.240436, 33.440111], [0.65201, 0.221132, 41.591777], [2.091905, 3.11695, 25.234678], [2.091442, 3.10271, 33.440111], [2.093732, 3.086667, 41.594594], [1.071342, 1.729511, 27.858565], [1.057036, 1.733696, 36.03932], [1.082891, 1.689686, 44.194595], [3.737506, 1.139571, 26.756482], [3.730516, 1.129466, 34.982878], [3.758572, 1.117665, 43.128893], [1.671292, 4.531562, 27.808911], [1.679002, 4.539922, 35.983757], [1.699074, 4.524189, 44.118428], [4.356525, 3.945513, 26.707737], [4.352482, 3.935692, 34.927316], [4.358582, 3.919306, 43.074432], [4.851737, 5.401368, 21.133662], [4.765009, 5.427765, 29.336085], [4.767109, 5.428952, 37.526524], [4.788118, 5.417058, 45.670855], [3.322488, 2.566591, 29.338118], [3.318076, 2.566678, 37.526524], [3.313676, 2.548551, 45.657144], [5.498071, 0.118371, 23.214242], [5.449759, 0.089694, 31.396904], [5.451163, 0.081858, 39.556678], [2.669427, 2.842132, 23.17955], [2.704759, 2.834694, 31.396904], [2.703835, 2.826734, 39.561775], [2.788436, 2.725915, -0.011787], [5.454699, 0.101646, 27.28445], [5.449759, 0.089694, 35.483318], [5.477641, 0.061302, 43.60561], [2.710075, 2.839251, 27.287314], [2.704759, 2.834694, 35.483318], [2.706522, 2.814623, 43.630889], [2.828461, 5.307706, 25.206612], [2.805593, 5.296459, 33.440111], [2.815349, 5.279429, 41.602657], [5.370064, 2.646063, 25.207616], [5.36677, 2.604448, 33.440111], [5.363859, 2.588934, 41.591556], [2.614751, 0.407272, 21.225518], [2.599192, 0.372813, 29.34627], [2.603925, 0.372929, 37.526524], [2.601559, 0.367031, 45.673056], [0.051418, 3.067861, 29.341075], [0.042748, 3.06494, 37.526524], [0.033145, 3.013086, 45.69018]]}}, "run_times": ["r²SCAN relaxation of a strained layer in the DFT code, 4 runs (20 atoms): 71 to 139 s each on 16 vCPUs (Intel Xeon).", "r²SCAN bands and permittivity of a strained layer in the DFT code, 2 runs (20 atoms): 57 to 109 s each on 16 vCPUs (AMD EPYC).", "r²SCAN, HSE06, dielectric-dependent hybrid and spin–orbit levels of a strained layer in the DFT code, 2 runs (20 atoms): 175 to 232 s each on 16 vCPUs (Intel Xeon).", "r²SCAN relaxation of the superlattice (120 atoms): 234 s on 16 vCPUs (Intel Xeon)."]}